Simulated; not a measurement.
{"formula": "Nd2MgCu2", "space_group": "P4/mbm", "property": "electric field gradients and quadrupole couplings", "method": {"name": "r²SCAN", "program": "our DFT code", "known_error": "In our tests on 74 crystals, 83 quadrupole couplings of various elements lay typically 10% from the measured ones, and within 25% four times in five, though small ones can be far off."}, "notes": ["The gradients are for atoms at rest. Vzz is the tensor's principal value of largest size. A coupling is the size of eQVzz/h, for the isotope's tabulated quadrupole moment Q (Stone, IAEA, INDC(NDS)-0833, 2021).", "In our tests on five metals of lanthanides with 4f in the core, each relaxed in both codes, our DFT code's and VASP's gradients at atoms other than the lanthanide and Pt differed by up to a quarter, and small ones and their asymmetries by more.", "Any hyperfine field from the 4f moments of Nd is left out.", "The remaining notes are on the crystal's structure and ground state.", "Nd is calculated as trivalent, with its 4f electrons held in the core, so their moment and levels are left out. Its PAW file is pslibrary's, regenerated with an added f projector that was set by agreement with VASP."], "caution": "Some of these results are doubtful; see the notes after them.", "values": {"sites": {"Nd": {"Vzz_1e21_V_per_m2": null}, "Mg": {"Vzz_1e21_V_per_m2": 0.83, "asymmetry": 0.0, "isotope": "25Mg", "quadrupole_coupling_size_MHz": 3.98, "highest_NQR_line_MHz": 1.19}, "Cu": {"Vzz_1e21_V_per_m2": 4.46, "asymmetry": 0.43, "Vzz_axis": "along c", "isotope": "63Cu", "quadrupole_coupling_size_MHz": 23.7, "highest_NQR_line_MHz": 12.2}}}, "structure": {"cell": {"a": 7.859, "c": 3.767}, "sites": [["Nd", "4g", 0.1711, 0.6711, 0], ["Mg", "2b", 0, 0, 0.5], ["Cu", "4h", 0.3801, 0.8801, 0.5]], "relaxed_in": "r²SCAN", "starting_structure": "a measured one from the Crystallography Open Database"}, "ground_state": {"method": "r²SCAN", "program": "our DFT code", "energy_above_hull_meV_per_atom": 0, "magnetic_order_without_4f_moments": "none"}, "notes_on_the_results": {"notes": ["In 10²¹ V/m², Vzz comes out as +5.09 (asymmetry 0.65) at Nd. That isn't given as a value, since the 4f electrons are frozen as a round shell, which leaves out their own gradient.", "By Löwdin's projections, Cu's d orbitals hold 9.71 electrons, and dxy + dx²−y² − (dxz + dyz)/2 − dz² is +0.01, with z along the axis of Vzz. These counts move charge from anions to cations, so they compare only between sites with like neighbours, and to about 0.03 electron. A positive imbalance makes Vzz more positive, but uneven p orbitals, which aren't counted, often outweigh it.", "At Mg, a coarser mesh of k-points may change the gradient by up to a quarter, or by 0.04 × 10²¹ V/m² where it is small."]}, "run_times": {"this_property": ["Our DFT code, r²SCAN single point with electric field gradients (10 atoms, 1,782 k-points): 24 s on 16 vCPUs (AMD EPYC).", "Our DFT code, r²SCAN single point with electric field gradients (10 atoms, 792 k-points): 64 s on 4 vCPUs (AMD EPYC).", "Our DFT code, r²SCAN single point (10 atoms, 400 k-points): 28 s on 4 vCPUs (AMD EPYC).", "Together these used 13 vCPU-minutes."]}}